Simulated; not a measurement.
{"formula": "InAl3P4", "space_group": "P-43m", "property": "a dopant's or impurity's charge states, levels and formation energy", "of": {"defect": "Co on Al's site"}, "series": ["Guests on Al's site in InAl3P4 (P-43m)", "Co on Al's site in different crystals"], "results": {"r²SCAN": {"method": {"name": "r²SCAN supercell at one k-point, searched from several starting structures in PBEsol, corrected for its size, and set against HSE06's band edges, with the energies of the states that are stable or nearly so from a larger supercell of 96 atoms", "program": "VASP 6.6.1 for the supercells and the alignment of the band edges, and our DFT code for the host's permittivities, gap in HSE06 and competing phases, with our own scripts for the search, the relaxations and the size correction", "known_error": "As it's run here, against 45 measured levels of 3d metals on a site (19 in Si or Ge), this method was 0.21 eV off on average, or 17% of the gap (101% at worst), and mostly too high, where guessing mid-gap is 24% off. Any that it didn't find in the gap (8) count as at its edge. That missed our pass mark, since it often mistook the change from one guest to another. As it's run here, 30 levels of 3d metals were 0.19 eV from measured ones on average, or 22% of their mean depth, and mostly too high. Any that it didn't find in the gap (1) count as at its edge. The tests of the method as it's run here weren't blind: the calculation, and our rules for which values count, were refined after results on those cases had been seen, though nothing was fitted to them. With earlier builds and no larger supercell, a blind test passed our mark on 28 levels of Ti to Cu, nearly all in tetrahedral semiconductors, whose depths were 0.18 eV from measured ones on average (21% of the mean depth), though both in gaps of over 3.5 eV were 0.8 eV too high. Formation energies were checked only for 8 interstitial 3d metals in Si, and were 0.43 eV (16%) from measured ones on average, and mostly too low.", "formation_energies": "They are VASP's, all lowered by 0.03 eV, which is our DFT code's difference from it on single points at a charge of −1, each with its own elements. That is because VASP's PAW files here are lighter."}, "values": {"host_band_gap_in_HSE06_eV": 2.4, "stable_charges": [1, 0, -1], "transition_levels": [{"charges": "+1/0", "above_valence_band_eV": 0.44, "below_conduction_band_eV": 1.97}, {"charges": "0/-1", "above_valence_band_eV": 0.74, "below_conduction_band_eV": 1.66}], "formation_energy_with_fermi_level_at_valence_band_top_eV": {"+3": 2.54, "+2": 1.64, "+1": 1.56, "0": 2.0, "-1": 2.74, "-2": 5.21}, "formation_energy_with_fermi_level_in_mid_gap_eV": 1.54, "growth_for_these_energies": {"favours_the_defect": "most", "chemical_potentials_from_elements_at_0_K_eV": {"Co": -0.53, "Al": -0.98}, "in_equilibrium_with": ["the phases into which the crystal would decompose, in its place", "solid CoP from the Materials Project", "solid AlP from the Materials Project"]}, "unpaired_electrons": {"+1": 1, "0": null, "-1": 3}}, "bader_charges": {"method": "Bader's partition of r²SCAN's density in our DFT code, on VASP's structures and spins, in units of e. They are usually much smaller than formal charges.", "by_the_cell's_charge": {"+1": {"guest": 0.47, "atom_that_it_replaces": 2.2, "nearest_neighbours": [{"element": "P", "count": 4, "mean_charge": -1.33, "in_the_perfect_crystal": -1.89}]}, "0": {"guest": 0.56, "atom_that_it_replaces": 2.2, "nearest_neighbours": [{"element": "P", "count": 4, "mean_charge": -1.47, "in_the_perfect_crystal": -1.89}]}, "−1": {"guest": 0.66, "atom_that_it_replaces": 2.2, "nearest_neighbours": [{"element": "P", "count": 4, "mean_charge": -1.62, "in_the_perfect_crystal": -1.89}]}}}, "second_code": {"method": "Our DFT code repeated the stable states in r²SCAN as single points on VASP's structures and spins, with its own PAW files and its own energies of the elements. It then searched each for a lower electronic state, with the spin free and the atoms held. The structures, the band edges, any change in a larger supercell and any hydrogen-like estimate are taken from the first calculation, so those aren't checked.", "levels_above_valence_band": {"(+1/0)": {"VASP_eV": 0.44, "dft_eV": 0.43, "difference_as_percent_of_the_gap": -0.4}, "(0/−1)": {"VASP_eV": 0.74, "dft_eV": 0.72, "difference_as_percent_of_the_gap": -0.7}}, "formation_energy_from_the_elements_in_mid_gap": {"VASP_eV": 2.02, "dft_eV": 1.99, "difference_as_percent": -1.6}, "search_by_charge": {"+1": "It found no state more than 0.05 eV lower.", "0": "It found no state more than 0.05 eV lower.", "−1": "It found no state more than 0.05 eV lower."}}}, "HSE06": {"method": {"name": "HSE06 supercell at one k-point, with the atoms relaxed from where r²SCAN left them after a search in PBEsol, and corrected for its size, with r²SCAN's changes of energy in a larger supercell of 96 atoms", "program": "Our DFT code, after the semilocal runs in VASP 6.6.1, with our own scripts for the search, the relaxations and the size correction", "known_error": "As it's run here, against 45 measured levels of 3d metals on a site (19 in Si or Ge), this method was 0.18 eV off on average, or 16% of the gap (101% at worst), where guessing mid-gap is 24% off. Any that it didn't find in the gap (7) count as at its edge. That missed our pass mark, since it often mistook the change from one guest to another. As it's run here, 30 levels of 3d metals were 0.18 eV from measured ones on average, or 21% of their mean depth. Any that it didn't find in the gap (5) count as at its edge. The tests of the method as it's run here weren't blind: the calculation, and our rules for which values count, were refined after results on those cases had been seen, though nothing was fitted to them."}, "values": {"host_band_gap_eV": 2.4, "stable_charges": [1, 0, -1], "transition_levels": [{"charges": "+1/0", "above_valence_band_eV": 0.12, "below_conduction_band_eV": 2.28}, {"charges": "0/-1", "above_valence_band_eV": 0.38, "below_conduction_band_eV": 2.03}], "capture_of_a_carrier": {"charge_before": 0, "captures": "electron", "zero_phonon_line_eV": 2.03, "relaxation_energy_eV": 0.18, "mean_phonon_energy_meV": 35, "huang_rhys_factor": 5.1, "classical_barrier_to_nonradiative_capture_eV": 4.8, "emission_peak_if_radiative_eV": 1.85, "emission_width_at_300_K_eV": 0.24}}}, "DD-RSH-CAM": {"method": {"name": "DD-RSH-CAM supercell at one k-point, with the atoms relaxed from where r²SCAN left them after a search in PBEsol, and corrected for its size, with r²SCAN's changes of energy in a larger supercell of 96 atoms", "program": "Our DFT code, after the semilocal runs in VASP 6.6.1, with our own scripts for the search, the relaxations and the size correction", "known_error": "As it's run here, against 42 measured levels of 3d metals on a site (19 in Si or Ge), this method was 0.23 eV off on average, or 19% of the gap (89% at worst), where guessing mid-gap is 24% off. Any that it didn't find in the gap (7) count as at its edge. That missed our pass mark, since it often mistook the change from one guest to another. It gave no value for 3 more. As it's run here, 27 levels of 3d metals were 0.44 eV from measured ones on average, or 51% of their mean depth. We count that as a miss. Any that it didn't find in the gap (7) count as at its edge. It gave no value for 3 more, which may be the harder ones. The tests of the method as it's run here weren't blind: the calculation, and our rules for which values count, were refined after results on those cases had been seen, though nothing was fitted to them."}, "values": {"host_band_gap_eV": 2.55, "stable_charges": [1, 0, -1], "transition_levels": [{"charges": "+1/0", "above_valence_band_eV": 0.1, "below_conduction_band_eV": 2.45}, {"charges": "0/-1", "above_valence_band_eV": 0.35, "below_conduction_band_eV": 2.2}], "capture_of_a_carrier": {"charge_before": 0, "captures": "electron", "zero_phonon_line_eV": 2.2, "relaxation_energy_eV": 0.17, "mean_phonon_energy_meV": 35, "huang_rhys_factor": 4.8, "classical_barrier_to_nonradiative_capture_eV": 6.06, "emission_peak_if_radiative_eV": 2.03, "emission_width_at_300_K_eV": 0.24}}}}, "formation_energy_from_the_elements_in_mid_gap": {"about": "The guest comes from its element at 0 K, and any atom that it replaces returns to its own, so no compound limits their chemical potentials. The Fermi level is in the middle of HSE06's gap, and each method has its own lowest charge there. The elements have r²SCAN's structures and magnetic orders in each method, but for weak moments and moves worth under 0.05 eV, and any change that r²SCAN found in a larger supercell is added in each. Unless it's noted otherwise, the r²SCAN and rev-vdW-DF2 values are VASP's, shifted by our DFT code's difference from it on single points in r²SCAN. The HSE06 value comes from the same code and supercells as its levels, with no dispersion forces. The rev-vdW-DF2 value comes from single points in VASP on r²SCAN's structures and spins, at each charge within 0.5 eV of the lowest in r²SCAN. HSE06's and rev-vdW-DF2's formation energies haven't been checked against measurements. HSE06's value rests on elemental Co, and a hybrid is poorly suited to a magnetic metal.", "r²SCAN": {"program": "VASP, shifted towards our DFT code", "charge": -1, "energy_eV": 1.99}, "HSE06": {"program": "our DFT code", "charge": -1, "energy_eV": 1.2, "by_charge_with_fermi_level_at_valence_band_top_eV": {"+1": 1.9, "0": 2.02, "−1": 2.4}}, "rev-vdW-DF2": {"program": "VASP, shifted towards our DFT code", "charge": -1, "energy_eV": 2.34}, "agreement": {"on_the_sign": "they agree", "spread_eV": 1.14, "spread_as_percent_of_the_mean_size": 62}}, "explaining_quantities": {"about": "These are for the first supercell, and the charges that came out stable, except those whose energy is only an estimate. Each functional relaxes from the last one's structure, and stops once it's predicted to gain under 8 meV more (16 in r²SCAN, after its first step), so distances may be a few hundredths of an Å off its own minimum, or still the last one's. One k-point can split bonds that should be equal, by as much as 6% for a soft centre in a narrow gap, and so a splitting of that size doesn't show a real distortion. A guest's move off its site may be false too. Orbitals are Kohn–Sham ones at the supercell's one k-point, which misses the band edges, and count from that functional's own valence-band top with no correction for the cell's charge, so they aren't transition levels. The nearest atoms needn't all be bonded.", "host_band_edges_on_r²SCAN's_structure_with_the_mean_potentials_aligned": {"r²SCAN": {"valence_band_top_eV": 0.0, "conduction_band_bottom_eV": 2.06}, "HSE06": {"valence_band_top_eV": -0.28, "conduction_band_bottom_eV": 2.12}}, "host_static_permittivity_in_r²SCAN_principal_values": [10.2, 10.2, 10.2], "r²SCAN": {"moments_and_shares": "within VASP's atomic spheres", "nearest_atoms_of_the_replaced_atom_Å": {"P": [2.38, 2.38, 2.38, 2.38]}, "by_charge": {"+1": {"nearest_atoms_Å": {"P": [2.22, 2.23, 2.23, 2.23]}, "guest_off_its_site_Å": 0.01, "largest_move_of_a_host_atom_Å": 0.2, "the_cell's_moment_μB": 1, "moment_on_the_guest_μB": 1.15, "highest_filled_orbital": {"eV": -0.17, "percent_on_the_guest": 25}, "lowest_empty_orbital": {"eV": 0.38, "percent_on_the_guest": 42}}, "0": {"is_settled": false, "nearest_atoms_Å": {"P": [2.26, 2.26, 2.26, 2.27]}, "guest_off_its_site_Å": 0.0, "largest_move_of_a_host_atom_Å": 0.15, "the_cell's_moment_μB": 2, "moment_on_the_guest_μB": 1.72, "highest_filled_orbital": {"eV": 0.14, "percent_on_the_guest": 32}, "lowest_empty_orbital": {"eV": 0.48, "percent_on_the_guest": 41}}, "-1": {"nearest_atoms_Å": {"P": [2.33, 2.33, 2.33, 2.34]}, "guest_off_its_site_Å": 0.0, "largest_move_of_a_host_atom_Å": 0.05, "the_cell's_moment_μB": 3, "moment_on_the_guest_μB": 2.26, "highest_filled_orbital": {"eV": 0.23, "percent_on_the_guest": 32}, "lowest_empty_orbital": {"eV": 1.84, "percent_on_the_guest": 85}}}}, "HSE06": {"moments_and_shares": "Hirshfeld's and Voronoi's, in our DFT code", "nearest_atoms_of_the_replaced_atom_Å": {"P": [2.38, 2.38, 2.38, 2.38]}, "by_charge": {"+1": {"nearest_atoms_Å": {"P": [2.33, 2.33, 2.33, 2.33]}, "guest_off_its_site_Å": 0.01, "largest_move_of_a_host_atom_Å": 0.14, "the_cell's_moment_μB": 1, "moment_on_the_guest_μB": 2.07, "highest_filled_orbital": {"eV": -0.36, "percent_on_the_guest": 3}, "lowest_empty_orbital": {"eV": 0.42, "percent_on_the_guest": 13}}, "0": {"nearest_atoms_Å": {"P": [2.35, 2.35, 2.35, 2.35]}, "guest_off_its_site_Å": 0.01, "largest_move_of_a_host_atom_Å": 0.09, "the_cell's_moment_μB": 2, "moment_on_the_guest_μB": 2.28, "highest_filled_orbital": {"eV": -0.07, "percent_on_the_guest": 10}, "lowest_empty_orbital": {"eV": 0.47, "percent_on_the_guest": 14}}, "-1": {"nearest_atoms_Å": {"P": [2.37, 2.37, 2.37, 2.37]}, "guest_off_its_site_Å": 0.01, "largest_move_of_a_host_atom_Å": 0.04, "the_cell's_moment_μB": 3, "moment_on_the_guest_μB": 2.52, "highest_filled_orbital": {"eV": 0.02, "percent_on_the_guest": 12}, "lowest_empty_orbital": {"eV": 2.76, "percent_on_the_guest": 26}}}}, "DD-RSH-CAM": {"moments_and_shares": "Hirshfeld's and Voronoi's, in our DFT code", "nearest_atoms_of_the_replaced_atom_Å": {"P": [2.38, 2.38, 2.38, 2.38]}, "by_charge": {"+1": {"nearest_atoms_Å": {"P": [2.43, 2.44, 2.44, 2.44]}, "guest_off_its_site_Å": 0.0, "largest_move_of_a_host_atom_Å": 0.12, "the_cell's_moment_μB": 1, "moment_on_the_guest_μB": 2.62, "highest_filled_orbital": {"eV": -0.39, "percent_on_the_guest": 2}, "lowest_empty_orbital": {"eV": 0.47, "percent_on_the_guest": 8}}, "0": {"nearest_atoms_Å": {"P": [2.41, 2.41, 2.46, 2.46]}, "guest_off_its_site_Å": 0.04, "largest_move_of_a_host_atom_Å": 0.1, "the_cell's_moment_μB": 2, "moment_on_the_guest_μB": 2.71, "highest_filled_orbital": {"eV": -0.18, "percent_on_the_guest": 7}, "lowest_empty_orbital": {"eV": 0.53, "percent_on_the_guest": 8}}, "-1": {"nearest_atoms_Å": {"P": [2.43, 2.43, 2.43, 2.43]}, "guest_off_its_site_Å": 0.0, "largest_move_of_a_host_atom_Å": 0.05, "the_cell's_moment_μB": 3, "moment_on_the_guest_μB": 2.79, "highest_filled_orbital": {"eV": -0.12, "percent_on_the_guest": 7}, "lowest_empty_orbital": {"eV": 3.04, "percent_on_the_guest": 3}}}}}, "structure": {"host": {"relaxed_in": "r²SCAN", "relaxed_by": "our DFT code", "cell": {"a": 5.579}, "sites": [["In", "1a", 0, 0, 0], ["Al", "3c", 0, 0.5, 0.5], ["P", "4e", 0.261, 0.261, 0.261]], "starting_structure": "an ordered model of a disordered alloy, made by putting other elements into a structure from the Materials Project or the Crystallography Open Database and relaxing it with the learned potential PET-OMat"}, "defect_in_r²SCAN": {"supercell_vectors_Å": [[-5.579, -5.579, 5.579], [-5.579, 5.579, 5.579], [-5.579, 0.0, -11.159]], "the_16_nearest_atoms_from_the_guest_by_charge_Å": {"+1": [["P", 1.44, 1.21, 1.19], ["P", -1.43, 1.22, -1.19], ["P", 1.45, -1.18, -1.21], ["P", -1.44, -1.18, 1.22], ["In", 0.04, -2.7, 2.71], ["In", -0.03, -2.7, -2.71], ["In", 0.01, 2.73, 2.72], ["In", 0.0, 2.73, -2.73], ["Al", -2.81, -2.75, -0.02], ["Al", 2.82, -2.75, 0.02], ["Al", -2.82, -0.02, -2.76], ["Al", 2.82, -0.03, 2.76], ["Al", -2.81, 2.79, 0.05], ["Al", 2.81, 2.79, -0.05], ["Al", -2.82, 0.05, 2.79], ["Al", 2.82, 0.04, -2.79]], "0, not settled": [["P", 1.43, 1.2, 1.28], ["P", -1.43, 1.2, -1.28], ["P", -1.43, -1.19, 1.29], ["P", 1.43, -1.19, -1.29], ["In", 0.0, -2.72, 2.74], ["In", 0.0, -2.72, -2.75], ["In", -0.01, 2.71, -2.76], ["In", 0.02, 2.72, 2.75], ["Al", -2.77, -2.72, -0.01], ["Al", 2.78, -2.72, 0.01], ["Al", 2.77, 2.74, -0.02], ["Al", -2.77, 2.74, 0.02], ["Al", -2.81, -0.01, -2.8], ["Al", 2.81, -0.01, 2.81], ["Al", -2.82, 0.01, 2.82], ["Al", 2.82, 0.01, -2.81]], "-1": [["P", 1.44, -1.3, -1.3], ["P", 1.44, 1.3, 1.29], ["P", -1.44, 1.3, -1.3], ["P", -1.44, -1.3, 1.3], ["In", 0.03, 2.76, 2.76], ["In", -0.02, 2.76, -2.76], ["In", -0.03, -2.77, 2.76], ["In", 0.04, -2.78, -2.77], ["Al", -2.77, 0.02, -2.77], ["Al", -2.77, 2.77, -0.01], ["Al", 2.78, 0.02, 2.77], ["Al", -2.78, -0.03, 2.77], ["Al", 2.78, 2.77, 0.01], ["Al", 2.79, -0.03, -2.77], ["Al", -2.78, -2.78, 0.03], ["Al", 2.79, -2.78, -0.04]]}}}, "notes": {"on all the methods": ["Charges from +4 to −4 were calculated, in a supercell of 48 atoms whose images lie 9.7 Å apart. There, at one mean-value k-point, away from Γ, VASP relaxed 65 defect structures with PBEsol, and then, with r²SCAN, the best at each charge that the defect held. A relaxation stops, often at its first step in the second functional, once it is predicted to gain under 4 meV more in the first or 8 meV in the second (16 after its first step), and that gain is counted. One that runs out of steps may have up to 50 meV left. The size correction (after Kumagai and Oba) uses a static permittivity of 10.2. Of the structures in PBEsol, 20 began from random distortions, at charges of +2, +1, 0, −1 and −2. Where PBEsol left other forms near the best there, the lowest few were relaxed in r²SCAN too. That stage found no clearly lower state that is counted.", "An electron that might trap itself beside it wasn't sought.", "Only the nearest neighbours are listed, so longer bonds may be left out.", "Every value leaves out spin–orbit coupling, which in r²SCAN narrows the host's gap by 0.04 eV (2%).", "The host was relaxed with its symmetry kept. On a coarser k-mesh that both codes took, VASP's gap with the supercell's PAW files differs from our DFT code's in HSE06 by +0.001 eV (+0.1%), and in DD-RSH-CAM by +0.004 eV (+0.1%).", "DD-RSH-CAM's share of exact exchange comes from the electronic permittivity in r²SCAN, and wasn't made self-consistent. Fitted to the screening in the random-phase approximation on r²SCAN's bands, its inverse range is 1.23 Å⁻¹.", "The search can still miss a lower structure. In 91 settled defects of a random sample, twelve further random starting structures at each charge that they held lowered the least energy at some Fermi level by over 0.1 eV in 11, in r²SCAN's first supercell. The median of those falls was 0.4 eV (17% of the gap), and the largest 1.9 eV. Counting unstable charges too, 27 of 424 states fell by over 0.1 eV. This record's values include no such further random structures.", "To scale any error here, 0.1 eV is 4.2% of this crystal's gap in HSE06. The tests and other runs of ours that the methods' notes cite mostly used earlier builds of the programs."], "on r²SCAN": ["Aligned by the mean electrostatic potential, HSE06's valence-band top lies 0.28 eV below r²SCAN's, and its conduction-band bottom 0.06 eV above r²SCAN's, whose gap is 2.06 eV with the supercell's settings. Unless it is said below, a deep level stays put while those edges move, so its depth changes by that edge's shift.", "With r²SCAN, VASP also relaxed the states that are stable or nearly so in a larger supercell, of 96 atoms whose images lie 13.7 Å apart, and corrected them likewise. That changed their energies by −0.28 eV at +2, −0.14 eV at +1, −0.05 eV at 0, −0.02 eV at −1 and −0.01 eV at −2. The results include those changes, while the structures and the relaxation that follows a capture are the first cell's. Any other charge takes the change of the nearest one that was repeated. Counting from the valence-band top, the first cell alone gave (+1/0) at 0.34 eV; (0/−1) at 0.72 eV.", "At a charge of 0, with two unpaired electrons and 95% of the atoms' spin on one Co, it has 4 P at 2.26 Å, where Al had 4 P at 2.38 Å. At a charge of −1, with three unpaired electrons and 90% of the atoms' spin on one Co, it has 4 P at 2.33 Å, where Al had 4 P at 2.38 Å. At a charge of +1, with one unpaired electron and 85% of the atoms' spin on one Co, it has 4 P at 2.23 Å, where Al had 4 P at 2.38 Å.", "These energies put the crystal 12 meV per atom above its competing phases of other formulas, which is within the functional's error, so it is taken as level with them, which narrows the chemical potentials' range or fixes them.", "Of that relaxation, 0.06 eV is the correction for the cell's size, mostly for the ions' polarisation beyond it. The motion and its forces are only those within the cell. By the forces that set off that motion, the phonons' mean energy is 37 meV, and so the Huang–Rhys factor is 7.8. That makes the band 0.24 eV wide at half its height in the cold, and 0.31 eV at 300 K. The two states' parabolas cross 1.7 eV up, which is the classical barrier to capture without light. Any error in HSE06's gap passes into these energies. Stiff modes rule the phonons' mean energy, so the Huang–Rhys factor is a lower bound. This isn't the light of a transition within Co's own d or f shells, which wasn't calculated. In our tests of an earlier version of this method in GaN, emission peaks were 0.15 to 0.9 eV too low, or 4 to 26% of its gap.", "Where Co has a partly filled d or f shell, its levels are less sure, since r²SCAN misplaces such a shell. The spin isn't settled, since in the first supercell, with four unpaired electrons the charge of 0 lies only about 0.07 eV higher than with two.", "With the Fermi level at the valence-band top, the formation energy is 3.76 eV at a charge of +4, 8.75 eV at −3 and 12.56 eV at −4. By these runs those charges are never stable, and in a larger cell the defect may not keep them.", "At a charge of +3, where it isn't stable, the last carriers may be the band's own, which only so small a cell holds near the defect. HSE06 often makes so wide a gap too narrow, by a few tenths of an eV or, in the widest, by over 2 eV, so levels may lie further from one edge or both than is given, and one just inside the true gap may be missed. The edges' error also passes into the formation energies of charged states, and of those with a shallow or localised carrier.", "The chemical potentials rest on energies at 0 K in r²SCAN, by our DFT code, of the elements, the host and any competing phases, each relaxed within its symmetry and searched for lower magnetic states in small cells. Those phases were picked from lists of known and predicted crystals by earlier calculations and learned potentials' estimates, so one may have been missed. Unmeasured cells that seem to be only the host with a little of the guest weren't counted.", "The formation energy depends only on the difference between the two chemical potentials, and other pairs may give the same."], "on HSE06": ["Our DFT code then relaxed the perfect cell and twelve of the defect's structures in HSE06, on the same lattice. The perfect cell's atoms moved by up to 0.01 Å, which gained 0.00 eV, and the defect's structures were given the same moves beforehand. The valence-band top and the gap of 2.40 eV are HSE06's by our DFT code for the crystal's own cell, whose atoms were relaxed likewise, but on a k-mesh and with its symmetry kept. That hardly changed the gap.", "At each structure's end our DFT code searched for a lower electronic state, with the net spin free. The atoms were held in that search, so it can miss a state that is lower only once they have moved. At a charge of +4 the state that counts is that search's, with opposed moments and no net spin, and lies 0.09 eV below the state with two unpaired electrons from which the search began, which is part of its gain on relaxing. At a charge of +2 the state that counts is that search's, with opposed moments and no net spin, and lies 0.42 eV below the state with no net spin from which the search began, which is part of its gain on relaxing. At a charge of −4 it found a state 0.37 eV lower, with a net moment of 0.0 μB, which isn't counted, since a carrier is in a band or a wide orbital there, which gains too much by exchange with itself in so small a cell.", "With r²SCAN, VASP also relaxed the states that are stable or nearly so in a larger supercell, of 96 atoms whose images lie 13.7 Å apart, and corrected them likewise. That changed their energies by −0.28 eV at +2, −0.14 eV at +1, −0.05 eV at 0, −0.02 eV at −1 and −0.01 eV at −2. HSE06 wasn't run in that cell, and its energies at those charges are given the same changes. Any other charge takes the change of the nearest one that was repeated.", "As the Fermi level rises through the gap, the defect's charge goes from +1 to 0, then −1. (+1/0) lies 0.12 eV above the valence-band top and 2.28 eV below the conduction-band bottom. (0/−1) lies 0.38 eV above the valence-band top and 2.03 eV below the conduction-band bottom.", "Counting from the valence-band top, the study from r²SCAN's energies, in the same gap, has (+1/0) at 0.44 eV; (0/−1) at 0.74 eV.", "At a charge of 0, with two unpaired electrons and 84% of the atoms' spin on one Co, it has 4 P at 2.35 Å, where Al had 4 P at 2.38 Å. At a charge of +1, with one unpaired electron and 66% of the atoms' spin on one Co, it has 4 P at 2.33 Å, where Al had 4 P at 2.38 Å. At a charge of −1, with three unpaired electrons and 84% of the atoms' spin on one Co, it has 4 P at 2.37 Å, where Al had 4 P at 2.38 Å.", "In HSE06 some of the charge is in a band at a charge of +3 and −3, so those are left out.", "The defect's own relaxation in HSE06 gained 0.32 eV at +4, 0.42 eV at +2, 0.16 eV at +1, 0.12 eV at 0, 0.03 eV at −1, 0.02 eV at −2 and 0.01 eV at −4.", "At a charge of 0 the defect can capture an electron from the conduction-band bottom, which frees 2.03 eV. The atoms then move, by 1.7 amu^½ Å in mass-weighted distance, and give 0.18 eV to phonons, so the emission peaks at 1.85 eV. Of that relaxation, 0.06 eV is the correction for the cell's size, mostly for the ions' polarisation beyond it. The motion and its forces are only those within the cell. By the forces that set off that motion, the phonons' mean energy is 35 meV, and so the Huang–Rhys factor is 5.1. That makes the band 0.19 eV wide at half its height in the cold, and 0.24 eV at 300 K. The two states' parabolas cross 4.8 eV up, which is the classical barrier to capture without light. Any error in HSE06's gap passes into these energies. Stiff modes rule the phonons' mean energy, so the Huang–Rhys factor is a lower bound. This isn't the light of a transition within Co's own d or f shells, which wasn't calculated. This hybrid's light, as it's calculated here, wasn't checked against measurement.", "Where Co has a partly filled d or f shell, its levels are less sure, since its starting structures and spins come from semilocal functionals, and a hybrid too can misplace such a shell.", "HSE06 often makes so wide a gap too narrow, by a few tenths of an eV or, in the widest, by over 2 eV, so levels may lie further from one edge or both than is given, and one just inside the true gap may be missed."], "on DD-RSH-CAM": ["Our DFT code then relaxed the perfect cell and twelve of the defect's structures in DD-RSH-CAM, on the same lattice. The perfect cell's atoms hardly moved. The valence-band top and the gap of 2.55 eV are DD-RSH-CAM's by our DFT code for the crystal's own cell, whose atoms were relaxed likewise, but on a k-mesh and with its symmetry kept. That hardly changed the gap. DD-RSH-CAM's share of exact exchange falls from 100% at short range to 13% at long range, which is the inverse of the crystal's electronic permittivity, and is half way between at 0.4 Å.", "At each structure's end our DFT code searched for a lower electronic state, with the net spin free. The atoms were held in that search, so it can miss a state that is lower only once they have moved. At a charge of +2 the state that counts is that search's, with opposed moments and no net spin, and lies 3.07 eV below the state with no net spin from which the search began, which is part of its gain on relaxing. At a charge of −2 it found a state 0.42 eV lower, with a net moment of 2.0 μB, which isn't counted, since a carrier is in a band or a wide orbital there, which gains too much by exchange with itself in so small a cell.", "With r²SCAN, VASP also relaxed the states that are stable or nearly so in a larger supercell, of 96 atoms whose images lie 13.7 Å apart, and corrected them likewise. That changed their energies by −0.28 eV at +2, −0.14 eV at +1, −0.05 eV at 0, −0.02 eV at −1 and −0.01 eV at −2. DD-RSH-CAM wasn't run in that cell, and its energies at those charges are given the same changes. Any other charge takes the change of the nearest one that was repeated.", "As the Fermi level rises through the gap, the defect's charge goes from +1 to 0, then −1. (+1/0) lies 0.10 eV above the valence-band top and 2.45 eV below the conduction-band bottom. (0/−1) lies 0.35 eV above the valence-band top and 2.20 eV below the conduction-band bottom.", "Counting from the valence-band top, the study from r²SCAN's energies, in HSE06's gap of 2.4 eV, has (+1/0) at 0.44 eV; (0/−1) at 0.74 eV.", "At a charge of 0, with two unpaired electrons and 78% of the atoms' spin on one Co, it has 4 P at 2.41 to 2.46 Å, where Al had 4 P at 2.38 Å. At a charge of +1, with one unpaired electron and 62% of the atoms' spin on one Co, it has 4 P at 2.44 Å, where Al had 4 P at 2.38 Å. At a charge of −1, with three unpaired electrons and 93% of the atoms' spin on one Co, it has 4 P at 2.43 Å, where Al had 4 P at 2.38 Å.", "In DD-RSH-CAM some of the charge is in a band at a charge of +4, +3, −3 and −4, so those are left out.", "The defect's own relaxation in DD-RSH-CAM gained 3.21 eV at +2, 0.75 eV at +1, 0.53 eV at 0, 0.16 eV at −1 and 0.10 eV at −2.", "At a charge of 0 the defect can capture an electron from the conduction-band bottom, which frees 2.20 eV. The atoms then move, by 1.5 amu^½ Å in mass-weighted distance, and give 0.17 eV to phonons, so the emission peaks at 2.03 eV. Of that relaxation, 0.05 eV is the correction for the cell's size, mostly for the ions' polarisation beyond it. The motion and its forces are only those within the cell. By the forces that set off that motion, the phonons' mean energy is 35 meV, and so the Huang–Rhys factor is 4.8. That makes the band 0.18 eV wide at half its height in the cold, and 0.24 eV at 300 K. The two states' parabolas cross 6.1 eV up, which is the classical barrier to capture without light. Any error in DD-RSH-CAM's gap passes into these energies. Stiff modes rule the phonons' mean energy, so the Huang–Rhys factor is a lower bound. This isn't the light of a transition within Co's own d or f shells, which wasn't calculated. This hybrid's light, as it's calculated here, wasn't checked against measurement.", "Where Co has a partly filled d or f shell, its levels are less sure, since its starting structures and spins come from semilocal functionals, and a hybrid too can misplace such a shell.", "The level (+1/0) lies so near the valence-band top that the charge +1 may not be stable."]}, "run_times": ["HSE06 single point, with a search for lower states, in our DFT code, 2 runs (48 atoms): 119 to 184 s each on 8 vCPUs (Intel Xeon).", "HSE06 relaxation, with a search for lower states, in our DFT code, 13 runs (48 atoms): 158 to 2,678 s each on 8 vCPUs (AMD EPYC, Intel Xeon).", "HSE06 band edges of the host in our DFT code, 2 runs (8 atoms): 9 to 11 s each on 16 vCPUs (AMD EPYC).", "HSE06 relaxation of the host's own cell in our DFT code (8 atoms): 13 s on 8 vCPUs (AMD EPYC).", "DD-RSH-CAM single point, with a search for lower states, in our DFT code, 2 runs (48 atoms): 343 to 401 s each on 8 vCPUs (AMD EPYC, Intel Xeon).", "DD-RSH-CAM relaxation, with a search for lower states, in our DFT code, 13 runs (48 atoms): 294 to 6,573 s each on 8 vCPUs (AMD EPYC, Intel Xeon).", "DD-RSH-CAM band edges of the host in our DFT code, 2 runs (8 atoms): 11 to 13 s each on 16 vCPUs (AMD EPYC).", "DD-RSH-CAM relaxation of the host's own cell in our DFT code (8 atoms): 36 s on 8 vCPUs (Intel Xeon).", "HSE06 single point of a reference in our DFT code, 2 runs (1 to 2 atoms): 7 to 239 s each on 8 vCPUs (AMD EPYC).", "r²SCAN single point, with a search for lower states, in our DFT code, 4 runs (48 atoms): 44 to 98 s each on 8 vCPUs (AMD EPYC, Intel Xeon).", "r²SCAN single point of a reference in our DFT code, 2 runs (1 to 2 atoms): 3 to 28 s each on 8 vCPUs (AMD EPYC)."]}